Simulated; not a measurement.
{"formula": "Ti2Ta2Zn", "space_group": "Fmmm", "property": "Bader charges", "method": {"name": "r²SCAN, with Bader's analysis of the density", "program": "our DFT code", "known_error": "In our tests on over 100 crystals, our DFT code's and VASP's mean charges of an element differed by 0.01 e in the median, and by about 0.3 e at most, in perchlorates, where our DFT code's match a calculation with all the electrons."}, "notes": ["A Bader charge is not an oxidation state: in a salt it's usually smaller, and in an alloy it also counts how the atoms share the space.", "Our own script averages the atoms' charges, and gives any maximum of the density on a bond between two like atoms of a non-metal or metalloid to those atoms.", "Electrons between the atoms, as in an electride, count as an atom's unless the density has a maximum there.", "The values leave out spin–orbit coupling.", "The remaining notes are on the crystal's structure and ground state.", "r²SCAN can give a metal moments that are too large, or that the real one lacks, and can choose the wrong order."], "values": {"mean_charges_e": {"Ti": 0.86, "Ta": -0.41, "Zn": -0.9}, "mean_basin_volumes_Å3": {"Ti": 12.7, "Ta": 20.1, "Zn": 19.2}}, "structure": {"cell": {"a": 3.508, "b": 4.305, "c": 22.461}, "sites": [["Ti", "8i", 0, 0, 0.4051], ["Ta", "8i", 0, 0, 0.1961], ["Zn", "4a", 0, 0, 0]], "relaxed_in": "r²SCAN", "starting_structure": "a calculated one from the Alexandria database"}, "ground_state": {"method": "r²SCAN", "program": "our DFT code", "energy_above_hull_meV_per_atom": 64, "magnetic_order": "antiferromagnetic"}, "run_times": {"this_property": ["Our DFT code, r²SCAN single point with Bader charges (5 atoms, 1,152 k-points, spin-polarised): 1.8 min on 4 vCPUs (AMD EPYC)."]}}